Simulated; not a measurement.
{"film": "amorphous In–Ga–Zn oxide (In:Ga:Zn = 1:3:2)", "defect": "one H in an oxygen vacancy", "series": "Single H atoms in oxygen vacancies in amorphous In–Ga–Zn oxide (In:Ga:Zn = 1:3:2), from site to site", "method": "Plane-wave PAW DFT in our DFT code, at the one k-point (¼, ¼, ¼) and at the film's own fixed lattice. r²SCAN found the structures, with the middle of a smooth cutoff at 330 eV in the searches and then at 540 eV. HSE06, DD-PBE0 and HISS are single points at those structures, at 510 eV. DD-PBE0 has 1/ε∞ = 0.294 of exact exchange, by the film's calculated ε∞, and HISS is a double range-separated hybrid. An even number of electrons was relaxed without spin, and then tested for a lower magnetic state in r²SCAN, but in the hybrids only at saddles with a narrow gap. \"HSE06, relaxed\" is no single point, but has each structure converged again in HSE06. At each charge DFT relaxed starting structures about the site, and for a full shell that stayed there a learned potential proposed more. The lowest form at the site was taken, which needn't be the lowest in the cell. Where hops were searched, it then settled, step by step, into any lower minimum that it reaches with its electrons kept, either over less than 0.2 eV or, if that minimum is no hop away, by a way no higher than its lowest hop. Values are for the settled form unless they say otherwise. Only forms with the H on metal were searched, and a hydroxyl beside trapped electrons may lie lower. Further electrons count as the defect's if a metal within 4.2 Å of the H has a good share of them, so their trap may be a new bond beside it. Some starts at −1 moved metals or an O by 1 to 3 Å to make room for one, and how fast such a form arises is unknown. The learned potential followed up only the first round of those starts, and only where that gave a new or lower form. A formation energy has the Fermi level at the conduction edge, counts O from ½O₂ and H from ½H₂ at rest, and has Kumagai and Oba's correction for a charge's images. A level (q/q′) is the Fermi level at which those charges tie. Levels are counted from the same method's conduction edge in the perfect cell, with its atoms at rest, so a negative one is in the gap and a positive one in the band. That edge is at Γ, from a 2×2×2 mesh. Electrons that spread over more than a quarter of the atoms are the band's, and give no value. Atoms' shares and charges, lengths and harmonic wavenumbers are r²SCAN's. A free energy adds the ideal gas and three modes for each atom that comes or goes, and no other change in the film's vibrations or edges. To see whether the glass itself had relaxed, each full shell's form was undone, with any missing O put back in the best of up to 25 holes. A form one hop away wasn't, and may include such a gain. It's the end of one of the lowest few hops, and others may end lower. In, Ga and Zn count as bonded to O within 2.65, 2.35 and 2.5 Å, and to H within 2.45, 2.2 and 2.25. A bond to O is broken or made if it passes that by 0.15 Å on both sides. Coordinates are in Å from the O, the vacant site, the H or the middle of two H.", "film's_making": "The film is modelled by 8 cubic, periodic and stoichiometric cells of 168 atoms, with no surface and no hydrogen of their own. A learned potential cooled each from a melt, at 10 K/ps from 1,900 to 700 K, at no pressure. r²SCAN relaxed the cells to zero pressure, though a cube keeps a shear stress of about 1 GPa, and aged them: it put a vacancy (neutral, and +2) or a proton at each O, or a hydride beside each metal atom, relaxed, undid that and relaxed again, and kept any form that was over 0.04 eV lower with no O–O or metal–metal bond. A wider search can still find lower ones. A sputtered or ALD film isn't made so, and its structure may differ.", "known_errors": "At 34 sites r²SCAN's search was repeated with twice the effort and another seed. Of their 60 forms, 49 kept their energy within 0.05 eV. Seven came out lower, by up to 0.4 eV (about 30% of r²SCAN's gap), and four higher, by up to 0.75. Forms in five compositions were relaxed again in cells eight times as large, in r²SCAN at the lower cutoff and with no new search. Some bare vacancies then gave their electrons to the band, and fell by 0.4 to 1.5 eV (30% of r²SCAN's gap or more), so the small cell can hold forms that a film wouldn't. They were all three neutral ones whose filled level lay within 0.3 eV of the conduction edge, three of 13 from there to 0.7, and seven of nine at +1 within 0.6, but none of 13 deeper forms. With electrons kept at the defect, 39 levels moved by 0.05 eV (root mean square; 4% of that gap), and 81 formation energies by 0.06, but 20 others, in which more than five atoms move over 0.5 Å, by 0.18 (15%). At the same structures, 16 r²SCAN levels differed in VASP by 0.04 eV, and 40 formation energies by 0.07 (root mean squares; 3 and 5% of the gap). From each method's conduction edge, 29 levels lay on average 0.57 eV higher in r²SCAN than in the RPA with G₀W₀'s edge, and 0.40 higher in HSE06 (19 and 14% of G₀W₀'s gap). DD-PBE0's and HISS's differed from the RPA's by 2 and 5% of it (root mean squares), though their gaps are 17% wider. Those tests were made before starts that rearrange the film were added at −1. With about twice the starts, that form's energy then stayed within 0.05 eV at 11 of 16 sites, fell at two, by up to 0.7 eV (about half of r²SCAN's gap), and rose at three, by up to 0.5. In cells eight times as large, 20 forms with two electrons trapped beside one H were relaxed again too. Five of the nine whose filled level lay over r²SCAN's conduction edge or within 0.3 eV of it gave them to the band, but none of 11 deeper ones. With their electrons kept, their levels moved by 0.05 eV (root mean square; 3% of r²SCAN's gap). ", "lab_check": "We found no measured thermodynamic level or formation energy of this defect in an amorphous film, so those and their trends with composition are unchecked. In crystalline ZnO, r²SCAN makes H on an O site a shallow donor, as is observed. Five of hydrogen's harmonic wavenumbers in crystalline ZnO and In₂O₃ were 5.3% from measured ones in r²SCAN (root mean square, with the stretches' anharmonicity taken out), which just misses our bar of 5%. This defect's two were 8% low and 5% high. HSE06's gap of amorphous InGaZnO₄ is 21% under measured ones, and DD-PBE0's and HISS's are 8 to 9% over.", "cell": {"atoms": "In12 Ga36 Zn24 O96", "side_Å": 12.93, "film's_density_g/cm³": 5.48}, "site": "cell 7, site 104 (Ga2Zn), an O that was chosen at random, apart from its cell's others", "that_O_in_the_perfect_film": {"its_metals_(and_how_many_O_each_has)": "Ga at 1.84 Å (4 O), Ga at 1.85 Å (4 O), Zn at 1.99 Å (4 O)", "Bader_charge_e": -1.32, "electron's_potential_energy_over_the_mean_at_O_eV": -0.17, "atoms_within_3.5_Å_xyz": "O 0.00 0.00 0.00; Ga 0.80 0.99 -1.33; Ga 1.46 -0.87 0.72; Zn -1.82 -0.38 0.73; O 1.95 0.00 2.22; O -0.51 2.04 -2.11; O 1.11 -2.67 0.74; O 2.88 -0.64 -0.42; O -2.87 0.65 -0.58; O -1.70 0.78 2.40; O 1.30 -0.06 -2.76; O 2.25 1.94 -0.72; Ga -1.06 2.42 1.84; Ga -2.19 2.18 -1.32"}, "cell's_gap_eV": {"r²SCAN": 1.64, "HSE06": 2.83, "DD-PBE0": 3.98, "HISS": 3.75, "HSE06, relaxed": 2.88}, "calculated_static_permittivity_in_the_correction": 11.3, "charges": [{"charge": "+1", "starting_structures": "28", "hydrogen_is": "H on metal", "hydrogen": [{"nearest_O_Å": 2.695, "its_metals": "Ga at 1.67 Å (3 O), Ga at 1.72 Å (3 O)", "Bader_charge_e": -0.46}], "from_the_chosen_site_Å": 0.48, "film's_change": {"furthest_move": "Zn by 0.96 Å", "move_over_0.5_Å": "2 Zn and 2 O", "bonds_broken": "1 Zn–O", "bonds_made": "2 In–O and 3 Zn–O"}, "atoms_within_3.5_Å_xyz": "H 0.00 0.00 0.00; Ga 0.58 0.93 -1.26; Ga 1.23 -0.90 0.80; O 1.34 0.02 2.34; O -0.90 1.88 -1.84; O 0.97 -0.21 -2.60; O 0.63 -2.61 0.82; O 1.97 1.93 -0.66; O 2.83 -0.67 0.00; Zn -2.99 -0.38 1.41; O -3.36 0.55 -0.20; Ga -2.62 1.99 -1.02; O -2.07 0.75 2.69", "H's_wavenumbers_cm⁻¹": [1617, 1192, 654], "formation_energy_eV": {"r²SCAN": 3.92, "HSE06": 4.11, "DD-PBE0": 4.63, "HISS": 4.77, "HSE06, relaxed": 4.15}, "of_which_the_images'_correction_in_r²SCAN_eV": 0.11, "a_lower_form_one_hop_away": {"hop": "from H on metal to a hydroxyl", "barrier_in_r²SCAN_eV": 1.12, "formation_energy_eV": {"r²SCAN": 3.23, "HSE06": 3.35, "DD-PBE0": 3.88, "HISS": 4.03, "HSE06, relaxed": 3.38}}, "to_add_for_a_free_energy_eV": {"for its O, against 0.2 bar of O₂": {"100 °C": -0.39}, "for its H, against 0.05 bar of H₂": {"100 °C": 0.33}, "note": "Those two gases can't be in equilibrium together. In H₂, water sets a far lower potential for O, which wasn't calculated."}}, {"charge": "0", "starting_structures": "12, of which 4 gave electrons to the conduction band", "hydrogen_is": "H on metal", "hydrogen": [{"nearest_O_Å": 2.591, "its_metals": "Ga at 1.56 Å (3 O)", "Bader_charge_e": -0.38}], "trapped_electrons": {"of_the_highest_filled_level": "Ga with 3 O has 36% (and gains 0.59 e)"}, "from_the_chosen_site_Å": 0.38, "film's_change": {"furthest_move": "O by 2.45 Å", "move_over_0.5_Å": "5 O, 4 Zn, 1 Ga and 1 In", "bonds_broken": "1 Ga–O and 4 Zn–O", "bonds_made": "4 In–O, 2 Ga–O and 5 Zn–O"}, "trapped_electrons'_Kohn–Sham_level_eV": {"r²SCAN": -0.34, "HSE06": -0.92, "DD-PBE0": -1.93, "HISS": -1.53, "HSE06, relaxed": -1.03}, "formation_energy_eV": {"r²SCAN": 4.88, "HSE06": 5.04, "DD-PBE0": 5.18, "HISS": 5.7, "HSE06, relaxed": 5.01}}, {"charge": "−1", "starting_structures": "83, of which 18 gave electrons to the conduction band, 2 trapped their charge elsewhere in the film and 4 went to another place or bonding", "hydrogen_is": "H on metal", "hydrogen": [{"nearest_O_Å": 2.508, "its_metals": "Ga at 1.58 Å (4 O), Zn at 2.23 Å (4 O)", "Bader_charge_e": -0.45}], "trapped_electrons": {"of_the_highest_filled_level": "In with 3 O has 19% (and gains 0.69 e), Ga with 3 O has 14% (and gains 0.49 e)", "closest_of_those_metals": "In–Ga at 2.54 Å, against 3.30 in the perfect film"}, "from_the_chosen_site_Å": 0.53, "film's_change": {"furthest_move": "O by 2.73 Å", "move_over_0.5_Å": "2 O, 2 Zn and 1 Ga", "bonds_broken": "1 In–O and 3 Zn–O", "bonds_made": "2 Ga–O and 5 Zn–O"}, "atoms_within_3.5_Å_xyz": "H 0.00 0.00 0.00; Ga 1.00 0.40 -1.15; Zn -1.68 -1.10 0.96; O -0.06 -2.10 1.37; O -0.32 1.53 -2.06; O -2.59 0.00 -0.39; O 2.53 -0.90 -0.34; Ga 1.75 -1.79 1.09; Ga -1.97 1.52 -1.24; Ga -1.12 1.81 1.89; O 2.38 1.57 -0.72; O 0.66 1.95 2.26; O 1.34 -0.60 -2.70; O -1.67 2.60 0.28; O -1.86 0.23 2.49", "H's_wavenumbers_cm⁻¹": [1831, 834, 569], "trapped_electrons'_Kohn–Sham_level_eV": {"r²SCAN": -1.24, "HSE06": -2.04, "DD-PBE0": -3.08, "HISS": -2.71, "HSE06, relaxed": -2.04}, "formation_energy_eV": {"r²SCAN": 4.12, "HSE06": 3.83, "DD-PBE0": 3.44, "HISS": 3.95, "HSE06, relaxed": 3.8}, "of_which_the_images'_correction_in_r²SCAN_eV": 0.1, "to_add_for_a_free_energy_eV": {"for its O, against 0.2 bar of O₂": {"100 °C": -0.39}, "for its H, against 0.05 bar of H₂": {"100 °C": 0.31}, "note": "Those two gases can't be in equilibrium together. In H₂, water sets a far lower potential for O, which wasn't calculated."}}], "level_(+1/−1)_from_the_conduction_edge_eV": {"r²SCAN": 0.1, "HSE06": -0.14, "DD-PBE0": -0.59, "HISS": -0.41, "HSE06, relaxed": -0.17}, "that_level_with_the_lower_forms_one_hop_away_eV": {"r²SCAN": 0.44, "HSE06": 0.24, "DD-PBE0": -0.22, "HISS": -0.04, "HSE06, relaxed": 0.21}, "stable_charge_at_the_conduction_edge,_before_any_hop": {"r²SCAN": "+1", "HSE06": "−1", "DD-PBE0": "−1", "HISS": "−1", "HSE06, relaxed": "−1"}, "those_methods_agree_on_it": false, "formation_energy_of_this_site's_vacancy_with_no_H,_before_any_settling_elsewhere,_by_charge_eV": {"+2": {"r²SCAN": 4.08, "HSE06": 4.66, "DD-PBE0": 5.7, "HISS": 5.87, "HSE06, relaxed": 4.73}, "0": {"r²SCAN": 3.79, "HSE06": 3.69, "DD-PBE0": 3.75, "HISS": 4.03, "HSE06, relaxed": 3.69}}, "energy_of_filling_it_from_H₂,_for_each_H,_with_electrons_at_the_conduction_edge_eV": {"from charge 0 to +1": {"r²SCAN": 0.13, "HSE06": 0.43, "DD-PBE0": 0.88, "HISS": 0.75, "HSE06, relaxed": 0.46}, "from charge +2 to +1": {"r²SCAN": -0.16, "HSE06": -0.54, "DD-PBE0": -1.07, "HISS": -1.1, "HSE06, relaxed": -0.59}}, "repeats": [{"method": "Exact exchange with RPA correlation in our DFT code, on r²SCAN's orbitals, with a screening cutoff of 200 eV and at the same k-point and structures. The program warns of so coarse a mesh, but in one InGaZnO₄ cell a 2×2×2 one moved a level and two barriers by under 0.01 eV (about 1% of a barrier). The gap and the edge are G₀W₀'s, on r²SCAN, with a 2×2×2 mesh and a screening cutoff of 100 eV, and the images' correction is r²SCAN's.", "cell's_gap_eV": 3.45, "level_(+1/−1)_from_the_conduction_edge_eV": -0.56}], "notes": ["At charge 0, in r²SCAN, the highest filled level lies over the conduction edge or within 0.6 eV of it, so in a larger cell the band may take its electrons.", "In HSE06 and relaxed HSE06, the other charge is the stable one after that hop."], "note_on_the_runs": "A run of rough relaxations has up to four, with the time of all and the steps of the longest.", "run_times": ["rough r²SCAN relaxations of a search, in our DFT code, 21 runs (168 atoms): 55 to 885 s each on 8 vCPUs (AMD EPYC).", "relaxations with a learned potential, and not DFT (168 atoms): 6 s on one shared H100.", "rough r²SCAN relaxations of a search, in our DFT code, 41 runs (168 atoms): 111 to 1,545 s each on 4 vCPUs (AMD EPYC, AMD EPYC 9755, Intel Xeon).", "r²SCAN relaxation and single point, in our DFT code, 4 runs (168 atoms): 195 to 439 s each on 8 vCPUs (AMD EPYC, AMD EPYC 9755, Intel Xeon).", "single points in HSE06, DD-PBE0, HISS, with the search for lower states, in our DFT code, 3 runs (168 atoms): 38 to 45 s each on one H200.", "HSE06 relaxation and single point, in our DFT code, 3 runs (168 atoms): 22 to 30 s each on one H200.", "r²SCAN force constants by finite differences, in our DFT code, 3 runs (168 atoms): 239 to 398 s each on 8 vCPUs (AMD EPYC, AMD EPYC 9755).", "single points in HSE06, DD-PBE0, HISS, with the search for lower states, in our DFT code, 2 runs (168 atoms): 41 to 108 s each on one H100.", "HSE06 relaxation and single point, in our DFT code, 2 runs (168 atoms): 32 to 50 s each on one H100.", "the molecule O₂ in each method, in our DFT code (2 atoms): 68 s on one H200.", "the molecule H₂ in each method, in our DFT code (2 atoms): 68 s on one H200.", "single point with r²SCAN, then GW, in our DFT code (168 atoms): 45 s on one H200.", "single point with r²SCAN, then the RPA, in our DFT code (168 atoms): 85 s on one H200.", "single point with r²SCAN, then the RPA, in our DFT code (168 atoms): 101 s on one H100.", "rough r²SCAN relaxations of a search, in our DFT code (168 atoms): 10 s on one H200.", "r²SCAN relaxation and single point, in our DFT code (168 atoms): 14 s on one H200.", "single points in r²SCAN, HSE06, DD-PBE0, HISS, with the search for lower states, in our DFT code (168 atoms): 137 s on one H200.", "single points in HSE06, with the search for lower states, in our DFT code (168 atoms): 41 s on one H200."]}